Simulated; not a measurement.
{"formula": "BiNi2ScO6", "space_group": "R3", "property": "spontaneous polarisation and its reversal", "method": {"name": "r²SCAN+U (U = 2.4 eV on Ni), by the Berry phase along a path from a relaxed non-polar structure, at 0 K", "program": "The DFT code, with our own scripts for that structure, the path, the branch and the barrier", "known_error": "In our tests on 22 ferroelectric phases, the polarisation at 0 K was typically 28% from the one measured at finite temperature and usually too high, by half or more in all five with barriers under 5 meV per atom. At worst it was 6.6 times the measured one in SrBi₂Ta₂O₉ and 3.5 times in Sn₂P₂S₆, or 1.9 and 2.3 times other published values, which we took up only after seeing those misses. No measurement tests the barrier or the field."}, "notes": ["The polarisation is the change from the reference, a non-polar structure halfway to the reversed crystal, on the one branch that the Berry phase follows over 10 points of a path from there to the crystal, which are interpolated and not relaxed. It is the charge that this route carries, and one that moves other atoms, or turns whole molecules, can give another size or the opposite sign.", "The reference was relaxed with its symmetry held, and is given with its own axes, origin and order of sites.", "The shifts of the crystal's sites run from the reference to the crystal, and are measured from the mean of the O atoms.", "The ideal field comes from the path's steepest slope of the energy against the polarisation, with the whole crystal turning over at once. Real crystals switch at far lower fields, by moving the walls between domains, if they don't break down first.", "Of six far references that were found, DFT was given only the two that a learned potential, PET-OMat, chose after relaxing each itself. No value here is the potential's.", "References were sought only in the crystal's primitive cell. An antipolar order that needs a larger cell wasn't tried, and could lie far lower, even below the crystal.", "Where a cation has a lone pair, as Pb, Bi and Sn can, r²SCAN can greatly overstate the polar distortion, as it did in PbTiO₃ and Sn₂P₂S₆.", "The values leave out spin–orbit coupling.", "The remaining notes are on the crystal's structure and ground state.", "In our tests on oxides of divalent Mn or Ni, the gap in r²SCAN with a U was mostly too narrow, by up to 1.8 eV.", "r²SCAN+U can choose the wrong magnetic order, or give one to a crystal that really has none."], "caution": "Some of these results are doubtful; see the notes after them.", "values": {"spontaneous_polarisation_μC_per_cm2": 86.0, "switching_barrier_upper_bound_meV_per_atom": 210, "polar_well_depth_upper_bound_meV_per_atom": 55.9, "ideal_switching_field_upper_bound_MV_per_cm": 111, "its_components_along_the_axes_μC_per_cm2": {"c": -86.0}, "quanta_between_branches_μC_per_cm2": {"c": 200}, "shifts_along_the_polarisation_Å": {"Bi": 0.28, "Ni1": 0.09, "Ni2": 1.81, "Sc": 0.34, "O1": 0.14, "O2": -0.14}, "reference_band_gap_eV": 1.45, "reference_energy_above_the_crystal_meV_per_atom": 55.9, "reference_structure": {"space_group": "R-3", "cell": {"a": 5.258, "c": 14.995}, "sites": [["Bi", "3a", 0, 0, 0], ["Ni", "6c", 0, 0, 0.19], ["Sc", "3b", 0, 0, 0.5], ["O", "18f", 0.0105, 0.3101, 0.0928]]}}, "structure": {"cell": {"a": 5.264, "c": 14.206}, "sites": [["Bi", "3a", 0, 0, 0], ["Ni", "3a", 0, 0, 0.2038], ["Ni", "3a", 0, 0, 0.7028], ["Sc", "3a", 0, 0, 0.4963], ["O", "9b", 0.0357, 0.6751, 0.7697], ["O", "9b", 0.0375, 0.3615, 0.2703]], "relaxed_in": "r²SCAN+U (U = 2.4 eV on Ni)", "starting_structure": "a calculated one from the Alexandria database"}, "ground_state": {"method": "r²SCAN+U", "program": "dft", "energy_above_hull_meV_per_atom": 7, "magnetic_order": "ferrimagnetic"}, "notes_on_the_results": {"notes": ["Those differ slightly, which adds to the error of any difference between the runs, and can by itself fail a check.", "The path has a hump, 45% of the way from the crystal to the reference. It may be far smaller or absent on a better path, and another route could be easier. Without the hump, the barrier would be the reference's own height.", "The path has a gap at every point that was calculated.", "Another reference, in space group R32, lies 181 meV per atom above the crystal. It gives no polarisation, since it came out with no gap, or one under 0.15 eV, which in a magnet may be a failing of the calculation.", "The search went on to far references, which take a large shear, or a shift of over 1.2 Å for some atom or 0.56 Å as a root mean square. Their paths' values are printed only for comparison, since a real crystal may well not switch by so long a route.", "A far one, in space group P-1, lies 453 meV per atom above the crystal. Its unrelaxed path's barrier is 453 meV per atom, and it carries 19.2 μC/cm².", "The remaining notes are on the crystal's structure and ground state.", "Its opposed Ni moments are equal, as in an antiferromagnet, and it counts as ferrimagnetic only because no symmetry relates their sites."]}, "run_times": {"this_property": ["r²SCAN+U relaxation, 6 runs (10 atoms, spin-polarised): from 15 s (108 k-points, 7 steps) to 33 s (100 k-points, 10 steps) on 16 vCPUs (AMD EPYC), summing to 2.2 min.", "r²SCAN+U single point, 3 runs (10 atoms, spin-polarised): from 15 s (9×9×9 k-mesh) to 33 s (7×7×7 k-mesh) on 16 vCPUs (AMD EPYC), summing to 71 s.", "r²SCAN+U single point (10 atoms, 7×7×7 k-mesh, spin-polarised): 30 s on 4 vCPUs (AMD EPYC).", "r²SCAN+U single point with band energies, 5 runs (10 atoms, 7×7×7 k-mesh, spin-polarised): from 11 s (bands at 10 k-points) to 51 s (bands at 260 k-points) on 16 vCPUs (AMD EPYC), summing to 2.6 min.", "r²SCAN+U single point with Berry-phase polarisation, 12 runs (10 atoms, 7×7×7 k-mesh, spin-polarised): 33 to 42 s each on 4 vCPUs (AMD EPYC), summing to 7.5 min.", "r²SCAN+U single point with Berry-phase polarisation, 9 runs (10 atoms, 7×7×7 k-mesh, spin-polarised): 26 to 61 s each on 16 vCPUs (AMD EPYC), summing to 6.2 min.", "The learned potential PET-OMat, screening of polarisation-switching paths (10 atoms, 6 paths): 35 s on 4 vCPUs (AMD EPYC).", "r²SCAN+U relaxation, with its SCF unconverged (10 atoms, 108 k-points, spin-polarised, 13 steps): 4.8 min on 4 vCPUs (AMD EPYC).", "r²SCAN+U relaxation (10 atoms, 108 k-points, spin-polarised, 23 steps): 5.3 min on 16 vCPUs (AMD EPYC).", "Together these used 5.5 vCPU-hours."]}}